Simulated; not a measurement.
{"formula": "ErCr2Si2", "space_group": "I4/mmm", "property": "magnetic moments under pressure", "method": {"name": "r²SCAN, from cells of slightly less and more volume with the shape and atoms relaxed, at 0 K", "program": "our DFT code", "known_error": "In our tests of r²SCAN on three strongly magnetic metals, the net moment's fall with pressure was within 12% of the measured one in two of them, but three times too small in YFe₂, and in 29 crystals whose d ln m/d ln V was 1 or more, another meta-GGA found no magnetic order in half, and typically differed by a factor of two in the rest; none of those tests used our PAW files with 4f in the core."}, "notes": ["r²SCAN can give V, Cr or Mn moments that are too large, or that the real metal lacks, and may then make it far too soft. In one test, on ten metals in which a third or more of the atoms were of those elements and had at least 1 μB, three bulk moduli were 24 to 43% below the measured ones, and the rest within 18%.", "The remaining notes are on the crystal's structure and ground state.", "Er is calculated as trivalent, with its 4f electrons held in the core, so their moment and levels are left out. Its PAW file is pslibrary's, regenerated with an added f projector that was set by agreement with VASP.", "r²SCAN can give a metal moments that are too large, or that the real one lacks, and can choose the wrong order.", "r²SCAN's large moments on Cr made several metals' volumes over 5% too large in our tests."], "values": {"log_moment_slope_with_log_volume": 1.15, "hydrostatic_bulk_modulus_GPa": 104}, "structure": {"cell": {"a": 3.945, "c": 10.666}, "sites": [["Er", "2a", 0, 0, 0], ["Cr", "4d", 0, 0.5, 0.25], ["Si", "4e", 0, 0, 0.3892]], "relaxed_in": "r²SCAN", "starting_structure": "a calculated one from the Materials Project"}, "ground_state": {"method": "r²SCAN", "program": "our DFT code", "energy_above_hull_meV_per_atom": 0, "magnetic_order_without_4f_moments": "antiferromagnetic"}, "notes_on_the_results": {"notes": ["With 2% less and more volume (steps of 0.02 in ln V), and the shape and atoms relaxed, in the same magnetic order, the pressure changes by +2.16 and −1.98 GPa, which is a bulk modulus of 104 GPa. Each 1% of volume changes a by 0.37% and c by 0.26%.", "The integral of the spin density's size, which is 1.39 μB per atom, changes by −2.36% when squeezed and by +2.26% when stretched, so d ln m/d ln V is 1.15."]}, "run_times": {"this_property": ["Our DFT code, r²SCAN relaxation in a fixed cell, 5 runs (5 atoms, 1,125 k-points, spin-polarised): from 13 s (1 step) to 17 s (3 steps) on 16 vCPUs (AMD EPYC), summing to 74 s."]}}